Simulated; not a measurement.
{"formula": "Rb2HgBr3Cl", "space_group": "Immm", "property": "effective masses", "method": {"name": "r²SCAN+rVV10 without spin–orbit coupling or phonons, as the bare bands' conductivity masses, averaged over each edge's carriers at 300 K", "program": "The DFT code and BoltzTraP2 26.3.1", "known_error": "In our tests against HSE06 with spin–orbit coupling, r²SCAN's mean masses were 8% off for the electrons of 12 semiconductors and 13% off for the holes of nine, which were mostly too light."}, "notes": ["A carrier's mass is the harmonic mean over directions.", "The distance to the next band is the least at one k-point, among the states within 0.1 eV of the edge.", "Spin–orbit coupling on its heavy atoms can change the masses markedly.", "Values are capped at 50 mₑ. A heavier mass is only rough, and the interpolation's noise can make it far too light.", "Coordinates of k are in the reciprocal axes of the conventional cell.", "The remaining notes are on the crystal's structure and ground state.", "The gap of a halide in r²SCAN+rVV10 is typically 25 to 35% too narrow, by our tests."], "structure": {"cell": {"a": 5.349, "b": 5.484, "c": 16.771}, "sites": [["Rb", "4i", 0, 0, 0.3655], ["Hg", "2a", 0, 0, 0], ["Br", "2d", 0.5, 0, 0.5], ["Br", "4i", 0, 0, 0.1642], ["Cl", "2b", 0, 0.5, 0.5]], "relaxed_in": "r²SCAN+rVV10", "starting_structure": "a calculated one from the Alexandria database"}, "values": {"electron_mass_mₑ": 0.55, "electron_masses_by_direction_mₑ": {"along b": 0.44, "along a": 0.5, "along c": 0.84}, "electron_density_of_states_mass_mₑ": 0.54, "effective_density_of_conduction_states_at_300_K_per_cm3": 1e+19, "conduction_bottom_at": "Γ", "distance_to_the_next_conduction_band_eV": 3.14, "hole_mass_mₑ": 0.58, "hole_masses_by_direction_mₑ": {"along b": 0.29, "along a": 0.56, "along c": "over 50"}, "hole_density_of_states_mass_mₑ": 1.6, "effective_density_of_valence_states_at_300_K_per_cm3": 4.9e+19, "valence_top_at": "zone-boundary point k = (0.5, 0.5, 0)", "distance_to_the_next_valence_band_eV": 0.24}, "ground_state": {"method": "r²SCAN+rVV10", "program": "dft", "energy_above_hull_meV_per_atom": 30, "magnetic_order": "none"}, "notes_on_the_results": {"notes": ["Holes, whose edge lies at the zone-boundary point k = (0.5, 0.5, 0): 0.29 mₑ along b, 0.56 along a and over 1400 along c, with a harmonic mean of 0.58. Their density-of-states mass, with all bands and valleys, is 1.55 mₑ. At the edge's own wavevector, the next band lies 0.34 eV lower. Among the states within 0.1 eV of the edge, that vertical distance falls to about 0.24 eV."]}, "run_times": {"this_property": ["r²SCAN+rVV10 single point with band energies (7 atoms, 36 k-points, bands at 48 k-points): 11 s on 4 vCPUs (Intel Xeon).", "r²SCAN+rVV10 single point with band energies, 5 runs (7 atoms, 36 k-points): from 5 s (bands at 320 k-points) to 17 s (bands at 254 k-points) on 16 vCPUs, summing to 50 s.", "BoltzTraP2, band interpolation and Boltzmann transport (7 atoms, 3 bands, 770 irreducible k-points): 20 s on 4 vCPUs (AMD EPYC).", "Together these used 15 vCPU-minutes."]}}